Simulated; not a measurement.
{"material": "amorphous SiO₂/largely crystalline HfO₂ with an oxide layer of 50% Li and 50% Nb", "family": "dipole layers between amorphous silica and largely crystalline hafnia", "design": {"dopant": "Li", "codopant": "Nb", "share": 50}, "added_cations_1e14_per_cm2": {"Li": 3.63, "Nb": 3.63}, "method": "Learned potentials made this structure. NEP89 quenched the two films, and PET-MAD relaxed them, and then, with every mass set to 25 u, melted the middle of the stack at 5000 K, held it at 3200 K for 4.5 ps, cooled it to 1400 K in 9 ps and then to 100 K, and relaxed it. r²SCAN at 500 eV (PAW, Γ point, dipole correction) then relaxed it for up to 12 steps, towards 0.12 eV/Å. Atoms tagged 0 stayed where the potentials put them, and those tagged 2 moved as one body. The undoped stacks' and crystalline oxides' values were calculated beforehand in the DFT code, with the same PAW files. A threshold shift is the vacuum step of a blank, which is the same stack with a layer of HfO₂, less this stack's.", "check_against_measurements": "This method missed its check: for six elements, differences between mean shifts were 0.32 V off, where 0.25 was allowed and predicting no change gives 0.44. That supports a large change's direction, and not its size. The other quantities are unchecked. No measured shift was compared for Li. No measured shift was compared for Nb.", "limits": "There is no silicon channel, gate metal or fixed charge, and the layer was put at the interface by hand. The potentials have no explicit long-range electrostatics. PET-MAD's energies favour large dipoles more than r²SCAN's do, so it probably exaggerates differences between layers. The slab's free faces can set its gap. The melt's height is fixed by an assumed volume for each oxide, which the added thickness mostly repeats.", "note": "This is one small glass. Its step scatters from glass to glass by 0.6 to 1.2 V, depending on the layer, so only the mean of many is a prediction. A state's shares are as the DFT code divides it among the atoms, and another division would give other shares.", "zero_of_the_shifts": "The blank only adds HfO₂ to HfO₂, which should shift nothing, yet its vacuum step lies 0.26 ± 0.05 V from that of the stack with no layer, for an unknown cause. So the zero of these shifts is unsure by about that much, and those from the blank were mostly more negative than the measured ones.", "threshold_shift_of_all_cells_V": {"mean": -0.575, "standard_error": 0.079, "cells": 125, "mean_from_the_stack_with_no_layer": -0.315}, "r2SCAN": {"vacuum_step_hafnia_less_silica_eV": 0.077, "slab_gap_eV": 3.24, "highest_filled_state_shares": {"O": 0.94, "Si": 0.0, "Hf": 0.05, "Nb": 0.0, "Li": 0.0}, "lowest_empty_state_shares": {"O": 0.32, "Si": 0.01, "Hf": 0.02, "Nb": 0.65, "Li": 0.0}, "threshold_shift_V": -0.531, "largest_force_left_eV_per_angstrom": 0.113, "dopants": {"Li": {"effective_coordination_number": 3.31, "oxygen_bond_angstrom": 1.999, "share_of_its_oxygens_on_Si": 0.36, "share_of_its_oxygens_on_Hf": 0.93}, "Nb": {"effective_coordination_number": 4.33, "oxygen_bond_angstrom": 1.899, "share_of_its_oxygens_on_Si": 0.22, "share_of_its_oxygens_on_Hf": 0.78}}, "Si_O_Si_bridges": 43, "oxygens_on_one_Si": 10, "O_O_bonds": 0}, "structure_from_the_learned_potentials": {"cell_angstrom": [10.5, 10.5, 29.0], "elements": "O O Si Si Si O O O Si O O Si O O Si O Si O Si Si O O O O O Si O Si O O O O Si O Si Si O O Si O O O O Si O O O O O O Si O O Si O O O O O O Si O Si O Si Si O O O Si Si O O O O O O O Hf O O Hf O Hf O Hf Hf O Hf O Hf Hf O O Hf O O O Hf O O O O O O Hf O O Hf O O Hf O O Hf O Hf O Hf O Hf Hf Hf O Hf O Hf O O O Hf O O O O O O O O O Hf O O Hf Nb Li O O Nb O Nb O O O O Nb Li Li O O O O Li O", "tags": "11100011100110011011101000011110000000100010011110101111001111101011100022111121112122111221121122212221122111211111211112212211121212112211111211111111111111111111", "positions_angstrom": [[5.625, 8.444, 10.206], [8.49, 9.002, 10.83], [0.766, 6.469, 11.144], [5.177, 0.056, 6.995], [10.236, 8.836, 7.381], [8.065, 0.122, 8.694], [1.686, 1.304, 10.766], [3.328, 9.913, 9.877], [8.355, 1.89, 11.469], [1.141, 4.42, 7.774], [4.697, 5.555, 5.814], [5.423, 2.371, 10.913], [1.197, 2.521, 12.926], [2.021, 5.082, 5.41], [1.091, 3.98, 6.208], [7.354, 7.971, 17.94], [6.533, 9.577, 14.81], [6.965, 6.523, 6.958], [9.099, 10.087, 9.795], [4.753, 4.89, 9.599], [1.162, 6.382, 9.565], [5.476, 10.496, 8.558], [9.623, 6.624, 11.31], [4.266, 1.364, 6.596], [8.49, 2.088, 6.965], [3.159, 6.142, 5.94], [2.283, 10.496, 5.624], [4.955, 9.857, 9.958], [5.07, 2.238, 12.521], [0.645, 10.279, 12.735], [4.749, 6.242, 10.466], [9.384, 10.019, 6.585], [2.674, 8.983, 6.138], [4.204, 9.258, 6.715], [2.622, 1.268, 6.608], [8.585, 3.684, 6.621], [8.774, 4.814, 7.802], [2.877, 6.382, 7.527], [2.814, 0.947, 9.662], [6.706, 0.15, 6.388], [2.934, 7.616, 5.256], [1.292, 8.655, 6.969], [1.519, 0.891, 15.33], [8.154, 0.487, 7.116], [1.854, 2.555, 6.03], [9.417, 0.916, 10.675], [3.173, 4.571, 9.371], [5.411, 10.492, 14.05], [7.982, 6.864, 9.292], [9.471, 7.399, 7.188], [4.716, 0.666, 12.785], [7.084, 4.106, 6.03], [4.738, 7.655, 12.78], [1.642, 1.055, 12.412], [6.961, 1.909, 10.62], [7.471, 8.714, 13.778], [10.009, 3.853, 5.775], [5.543, 4.683, 8.178], [5.188, 6.07, 15.474], [7.089, 7.004, 11.725], [8.323, 7.399, 10.739], [1.414, 7.807, 11.814], [0.964, 8.694, 13.115], [2.164, 1.002, 8.168], [5.482, 7.336, 11.396], [2.068, 5.464, 8.59], [1.189, 5.068, 11.799], [4.145, 1.887, 9.955], [0.647, 0.827, 17.728], [8.352, 6.4, 7.82], [6.032, 5.204, 6.704], [10.206, 9.215, 8.961], [9.407, 3.194, 22.099], [1.902, 10.054, 21.481], [7.928, 2.656, 17.743], [10.282, 9.107, 16.207], [9.791, 6.494, 18.321], [10.246, 4.841, 20.095], [3.344, 8.455, 21.929], [8.176, 1.514, 13.032], [10.448, 3.48, 17.839], [9.329, 8.417, 17.79], [9.986, 8.538, 23.744], [5.883, 3.49, 20.72], [1.932, 1.46, 23.406], [3.113, 1.418, 21.743], [3.91, 8.549, 18.302], [2.691, 3.285, 18.112], [3.823, 7.404, 14.628], [4.161, 3.236, 21.895], [8.719, 1.275, 21.895], [0.424, 10.485, 19.698], [9.081, 9.823, 19.138], [6.843, 4.61, 22.64], [5.868, 10.332, 20.9], [0.809, 8.612, 18.74], [9.798, 6.888, 21.858], [7.245, 7.601, 23.67], [5.969, 6.474, 22.719], [4.789, 5.398, 20.635], [9.912, 10.029, 21.604], [1.537, 3.41, 21.606], [2.013, 8.506, 23.559], [6.95, 1.795, 21.099], [2.709, 5.877, 14.17], [0.658, 6.781, 23.319], [1.756, 6.67, 21.62], [10.062, 1.748, 20.221], [1.641, 9.715, 16.348], [2.187, 1.481, 19.89], [1.925, 4.885, 23.628], [3.898, 1.715, 18.386], [7.345, 5.228, 17.278], [2.332, 4.91, 19.98], [8.832, 4.551, 18.503], [1.594, 3.548, 15.579], [8.752, 5.098, 21.86], [10.092, 7.948, 13.608], [1.04, 3.197, 19.587], [8.276, 7.067, 15.67], [1.104, 6.66, 19.459], [3.056, 5.031, 21.92], [0.544, 3.243, 23.3], [3.116, 10.398, 17.806], [8.415, 8.398, 22.265], [9.928, 1.278, 23.587], [3.858, 5.093, 18.709], [7.574, 5.331, 13.639], [7.678, 4.35, 20.112], [7.412, 10.191, 22.263], [1.423, 4.456, 13.789], [9.948, 5.068, 23.64], [5.446, 9.508, 19.132], [5.429, 8.246, 21.482], [7.479, 6.833, 21.236], [4.709, 1.42, 20.187], [3.974, 6.621, 22.981], [4.34, 10.379, 22.167], [2.39, 6.364, 18.017], [5.063, 6.755, 18.181], [8.599, 3.542, 13.756], [3.176, 8.288, 16.391], [7.51, 0.117, 15.628], [0.72, 10.128, 23.193], [8.443, 7.03, 13.895], [9.072, 0.358, 14.272], [6.917, 3.164, 14.978], [3.022, 8.041, 19.986], [6.478, 6.76, 16.792], [2.072, 8.717, 14.282], [7.048, 1.918, 16.36], [5.731, 8.51, 15.703], [9.011, 3.374, 11.7], [3.117, 0.549, 12.87], [5.158, 3.521, 18.822], [0.541, 2.23, 16.31], [6.304, 7.441, 19.798], [0.407, 3.362, 11.235], [9.45, 2.274, 15.304], [5.32, 0.061, 11.397], [5.476, 3.941, 10.657], [10.046, 4.925, 14.109], [5.893, 4.69, 14.442], [5.325, 1.597, 16.901]]}, "structure_after_r2SCAN": {"cell_angstrom": [10.5, 10.5, 29.0], "elements": "O O Si Si Si O O O Si O O Si O O Si O Si O Si Si O O O O O Si O Si O O O O Si O Si Si O O Si O O O O Si O O O O O O Si O O Si O O O O O O Si O Si O Si Si O O O Si Si O O O O O O O Hf O O Hf O Hf O Hf Hf O Hf O Hf Hf O O Hf O O O Hf O O O O O O Hf O O Hf O O Hf O O Hf O Hf O Hf O Hf Hf Hf O Hf O Hf O O O Hf O O O O O O O O O Hf O O Hf Nb Li O O Nb O Nb O O O O Nb Li Li O O O O Li O", "tags": "11100011100110011011101000011110000000100010011110101111001111101011100022111121112122111221121122212221122111211111211112212211121212112211111211111111111111111111", "positions_angstrom": [[5.62, 8.357, 10.161], [8.472, 8.945, 10.821], [0.74, 6.342, 11.159], [5.177, 0.056, 6.995], [10.236, 8.836, 7.381], [8.065, 0.122, 8.694], [1.654, 1.117, 10.77], [3.328, 9.81, 9.802], [8.322, 1.778, 11.504], [1.141, 4.42, 7.774], [4.697, 5.555, 5.814], [5.388, 2.259, 10.931], [1.182, 2.349, 12.914], [2.021, 5.082, 5.41], [1.091, 3.98, 6.208], [7.326, 7.609, 17.925], [6.496, 9.327, 14.812], [6.965, 6.523, 6.958], [9.079, 10.044, 9.801], [4.743, 4.815, 9.598], [1.155, 6.337, 9.581], [5.476, 10.496, 8.558], [9.603, 6.536, 11.285], [4.266, 1.364, 6.596], [8.49, 2.088, 6.965], [3.159, 6.142, 5.94], [2.283, 10.496, 5.624], [4.951, 9.773, 9.924], [5.05, 2.098, 12.545], [0.631, 10.106, 12.745], [4.753, 6.155, 10.467], [9.384, 10.019, 6.585], [2.674, 8.983, 6.138], [4.204, 9.258, 6.715], [2.622, 1.268, 6.608], [8.585, 3.684, 6.621], [8.774, 4.814, 7.802], [2.877, 6.382, 7.527], [2.792, 0.846, 9.664], [6.706, 0.15, 6.388], [2.934, 7.616, 5.256], [1.292, 8.655, 6.969], [1.546, 0.597, 15.328], [8.154, 0.487, 7.116], [1.854, 2.555, 6.03], [9.41, 0.855, 10.69], [3.164, 4.536, 9.343], [5.41, 10.284, 14.03], [7.974, 6.853, 9.281], [9.471, 7.399, 7.188], [4.71, 0.51, 12.792], [7.084, 4.106, 6.03], [4.718, 7.562, 12.749], [1.628, 0.878, 12.417], [6.934, 1.816, 10.649], [7.439, 8.463, 13.791], [10.009, 3.853, 5.775], [5.543, 4.683, 8.178], [5.222, 5.827, 15.353], [7.075, 6.908, 11.702], [8.313, 7.34, 10.746], [1.415, 7.662, 11.825], [0.949, 8.524, 13.132], [2.164, 1.002, 8.168], [5.478, 7.262, 11.377], [2.068, 5.464, 8.59], [1.115, 4.923, 11.802], [4.096, 1.799, 9.984], [0.662, 0.473, 17.705], [8.352, 6.4, 7.82], [6.032, 5.204, 6.704], [10.206, 9.215, 8.961], [9.383, 2.723, 22.081], [1.877, 9.583, 21.462], [7.894, 2.292, 17.73], [10.276, 8.788, 16.195], [9.778, 6.084, 18.321], [10.212, 4.395, 20.092], [3.32, 7.984, 21.911], [8.14, 1.34, 13.045], [10.42, 3.098, 17.836], [9.328, 7.991, 17.734], [9.961, 8.067, 23.726], [5.872, 3.033, 20.725], [1.908, 0.988, 23.387], [3.088, 0.947, 21.724], [3.856, 8.112, 18.292], [2.639, 2.823, 18.061], [3.828, 7.178, 14.612], [4.137, 2.765, 21.877], [8.694, 0.804, 21.877], [0.414, 10.036, 19.679], [9.094, 9.381, 19.093], [6.818, 4.139, 22.622], [5.84, 9.87, 20.892], [0.831, 8.196, 18.672], [9.774, 6.417, 21.84], [7.22, 7.13, 23.652], [5.945, 6.003, 22.701], [4.771, 4.957, 20.618], [9.888, 9.558, 21.586], [1.512, 2.939, 21.588], [1.988, 8.035, 23.541], [6.924, 1.333, 21.092], [2.729, 5.651, 14.12], [0.634, 6.31, 23.301], [1.731, 6.199, 21.602], [10.05, 1.288, 20.205], [1.622, 9.394, 16.354], [2.179, 1.041, 19.875], [1.9, 4.414, 23.61], [3.876, 1.287, 18.383], [7.359, 4.892, 17.218], [2.31, 4.447, 19.956], [8.806, 4.161, 18.493], [1.586, 3.295, 15.544], [8.727, 4.627, 21.842], [10.078, 7.78, 13.61], [1.0, 2.743, 19.577], [8.304, 6.821, 15.688], [1.102, 6.218, 19.433], [3.031, 4.56, 21.902], [0.52, 2.772, 23.282], [3.122, 9.973, 17.805], [8.39, 7.926, 22.247], [9.903, 0.806, 23.569], [3.832, 4.643, 18.692], [7.562, 5.138, 13.618], [7.646, 3.897, 20.08], [7.387, 9.72, 22.245], [1.396, 4.266, 13.805], [9.924, 4.597, 23.622], [5.398, 9.02, 19.136], [5.404, 7.775, 21.464], [7.452, 6.37, 21.213], [4.691, 0.945, 20.169], [3.949, 6.15, 22.962], [4.315, 9.907, 22.149], [2.351, 5.888, 17.982], [5.027, 6.316, 18.118], [8.595, 3.348, 13.824], [3.11, 7.881, 16.384], [7.496, -0.135, 15.605], [0.695, 9.656, 23.175], [8.449, 6.808, 13.908], [9.044, 0.178, 14.28], [6.902, 2.951, 14.988], [2.994, 7.547, 19.967], [6.465, 6.421, 16.771], [2.079, 8.514, 14.273], [6.991, 1.643, 16.326], [5.696, 8.266, 15.716], [8.985, 3.249, 11.763], [3.112, 0.388, 12.861], [5.113, 3.069, 18.826], [0.584, 1.933, 16.298], [6.225, 6.976, 19.812], [0.358, 3.211, 11.258], [9.47, 2.025, 15.302], [5.298, -0.042, 11.371], [5.434, 3.827, 10.642], [10.03, 4.752, 14.167], [5.866, 4.422, 14.339], [5.282, 1.256, 16.856]]}, "run_times": ["melt and quench of 2 cells with the learned potential PET-MAD, 64 runs (164 atoms): 2,127 to 5,883 s each on 4 vCPUs (AMD EPYC, Intel Xeon).", "r²SCAN relaxation, 125 runs (164 atoms): 100 to 627 s each on 16 vCPUs (AMD EPYC, Intel Xeon).", "HSE06 single point, 4 runs (164 atoms): 667 to 823 s each on 16 vCPUs (AMD EPYC, Intel Xeon)."]}